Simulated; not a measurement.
{"formula": "Dy2O3", "space_group": "Ia-3", "property": "dielectric response", "method": {"name": "r²SCAN perturbation theory, at 0 K", "program": "our DFT code", "known_error": "In our tests against measurements, in r²SCAN, electronic permittivities of main-group and closed-shell compounds were typically 4% too high (65 crystals), and static ones under 20 were 4% off (85, mostly measured at room temperature); in oxides with 4f in the core, three electronic ones were within 7% and four static ones under 30 were 1 to 22% off."}, "notes": ["The indices and the reflectance, at normal incidence, hold well below the gap and above the vibrations, and the polarisability is by Clausius and Mossotti's relation.", "Tensors have x along a and y in the plane of a and b, and a Born tensor is that of the atom at its site's listed position, with a row for each direction of the field. An element's sites are numbered in the structure's order.", "The listed frequencies are harmonic, at Γ and transverse, with each degenerate set given once. Stability away from Γ wasn't calculated.", "The remaining notes are on the crystal's structure and ground state.", "Dy is calculated as trivalent, with its 4f electrons held in the core, so their moment and levels are left out. Its PAW file is pslibrary's, regenerated with an added f projector that was set by agreement with VASP.", "The gap in r²SCAN is usually too narrow, but the 4f levels that are left out, above all Pr's and Tb's, can really lie inside a wide gap, and make the real one narrower still."], "caution": "The crystal's structure or ground state is in some doubt; see the notes after the results.", "structure": {"cell": {"a": 10.598}, "sites": [["Dy", "8a", 0, 0, 0], ["Dy", "24d", 0.2825, 0, 0.25], ["O", "48e", 0.0986, 0.141, 0.6295]], "relaxed_in": "r²SCAN", "starting_structure": "a calculated one from the Materials Project"}, "values": {"static_permittivity": 12.8, "electronic_permittivity": 3.8, "ionic_permittivity": 9.04, "refractive_index": 1.95, "principal_refractive_indices": [1.949, 1.949, 1.949], "birefringence": 0.0, "reflectance_below_the_gap": 0.104, "electronic_polarisability_Å3_per_formula_unit": 8.57, "static_permittivity_tensor": [[12.8, 0, 0], [0, 12.8, 0], [0, 0, 12.8]], "electronic_permittivity_tensor": [[3.8, 0, 0], [0, 3.8, 0], [0, 0, 3.8]], "born_charges_e": [{"site": "Dy1", "mean": 3.83, "tensor": [[3.83, -0.49, -0.45], [-0.45, 3.83, -0.49], [-0.49, -0.45, 3.83]]}, {"site": "Dy2", "mean": 3.66, "tensor": [[3.49, 0, 0], [0, 3.56, 0.35], [0, 0.39, 3.92]]}, {"site": "O", "mean": -2.47, "tensor": [[-2.38, 0.02, 0.23], [0.06, -2.31, -0.27], [0.18, -0.16, -2.71]]}], "infrared_active_frequencies_cm-1": [89, 116, 127, 134, 147, 184, 223, 280, 311, 326, 351, 360, 409, 458, 485, 558], "permittivity_that_each_adds": [0.04, 0.0, 0.03, 0.11, 0.01, 0.03, 0.0, 4.85, 0.83, 0.79, 0.11, 2.02, 0.08, 0.05, 0.01, 0.1], "other_optical_frequencies_cm-1": [83, 97, 98, 103, 120, 138, 148, 176, 179, 183, 185, 305, 316, 322, 333, 352, 353, 366, 384, 389, 392, 399, 424, 437, 443, 472, 511, 533, 572, 578, 587, 596], "highest_polar_longitudinal_frequency_cm-1": 606}, "measured": ["The measured highest Raman-active phonon that isn't an LO mode is 589 cm⁻¹, by Raman scattering (quoted by Abrashev et al., Journal of Applied Physics, 2014).", "The measured refractive index is 1.976, for light of 589.3 nm, by a small-prism technique, on a single-crystal fibre (Medenbach et al., Journal of Optics A: Pure and Applied Optics, 2001).", "A measured frequency includes anharmonicity, which a harmonic one leaves out, and a mode that the measurement doesn't see can lie higher.", "An index that is measured with visible or near-infrared light lies above its long-wavelength limit, and the more so the nearer the light is to the gap.", "Measured on Dy2O3 (Ia-3): electronic permittivity 3.42 (optical region, evaporated thin film).", "Measured: refractive index 1.9757 (single crystal, at 589.3 nm, small-prism refractometry).", "Measured: refractive index 2.09.", "Measured: static permittivity 11 (bixbyite, approximate value).", "Measured: static permittivity 12.1 (polycrystal, 298 K)."], "ground_state": {"method": "r²SCAN", "program": "our DFT code", "energy_above_hull_meV_per_atom": 0, "magnetic_order_without_4f_moments": "none"}, "notes_on_the_results": {"notes": ["Of the 9.04 that the ions add to the mean permittivity, 4.85 comes from the vibration at 280 cm⁻¹ (kinetic energy 90% O and 10% Dy), 2.02 from that at 360 cm⁻¹ (94% O) and 0.83 from that at 311 cm⁻¹ (93% O). The lowest vibration that adds 0.1 or more is at 134 cm⁻¹ (98% Dy), and adds 0.11. The polar vibrations' mean frequency, weighted by what each adds and taken over inverse squares, is 296 cm⁻¹. That leaves out those under 134 cm⁻¹, which together add only 0.07.", "The lowest optical vibration's kinetic energy is 96% Dy, and the highest one's 98% O.", "The structure's symmetry forbids piezoelectricity.", "The remaining notes are on the crystal's structure and ground state.", "Only estimates put some other structures of this formula higher, so one may still be lower. They rest partly on a stored DFT result in VASP's r²SCAN+rVV10, shifted by a fit to the scale of our DFT code's r²SCAN, and partly on a structure that a learned potential relaxed, and DFT didn't."]}, "run_times": {"this_property": ["Our DFT code, r²SCAN DFPT Γ-point phonons, permittivity and Born charges with their ground state (40 atoms, 3×3×3 k-mesh): 9.3 min on 16 vCPUs (AMD EPYC)."]}}